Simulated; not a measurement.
{"formula": "HfSe3", "space_group": "P2_1/m", "property": "surface energy and band edges", "of": {"face": "(0 0 1)", "termination": "2 Se, with Hf at 1.61 Å beneath it as cut"}, "method": {"name": "r²SCAN+rVV10 on a slab, with HSE06 for the band edges that are marked so", "program": "dft", "known_error": "In our tests on ten faces, ionisation energies were on average 0.4 eV off in HSE06 and 0.8 in r²SCAN, and up to 1.1 and 1.7 too low (MgO), and seven faces' affinities 0.3 and 0.4 eV off on average, and up to 0.9 and 1.2; the surface energy is untested."}, "notes": ["Layers, chains or molecules can stay where the learned potential left them, with forces under the limit, so the outer atoms' moves are unsure.", "The cut breaks no bond between nearest neighbours.", "The slab is bare and stoichiometric. A learned potential (PET-OMat) chose its cut and starting positions, from which r²SCAN+rVV10 relaxed it, with its middle held. A reconstruction may have been missed.", "The remaining notes are on the crystal's structure and ground state.", "With spin–orbit coupling a gap in r²SCAN+rVV10 is usually too narrow, so it needn't be nearer the real one than the gap without."], "caution": "The crystal's structure or ground state is in some doubt; see the notes after the results.", "values": {"surface_energy_J_per_m2": 0.17, "cleavage_energy_meV_per_A2": 21.3, "ionisation_energy_eV": 5.56, "electron_affinity_eV": 5.05, "ionisation_energy_hse06_eV": 5.77, "electron_affinity_hse06_eV": 4.83, "gap_at_face_eV": 0.52, "tensile_surface_stress_averaged_over_directions_N_per_m": 0.0, "outer_atoms_move_out_from_slab_middle_A": {"Se": 0.01}}, "structure": {"cell": {"a": 5.404, "b": 3.726, "c": 9.463, "beta": 97.66}, "sites": [["Hf", "2e", 0.2139, 0.25, 0.3435], ["Se", "2e", 0.047, 0.25, 0.8259], ["Se", "2e", 0.6118, 0.25, 0.8307], ["Se", "2e", 0.7372, 0.25, 0.4469]], "relaxed_in": "r²SCAN+rVV10", "starting_structure": "a calculated one from the Materials Project", "slab": {"atoms": 24, "thickness_A": 28.1, "surface_cell": {"a": 3.73, "b": 5.4, "gamma": 90.0}}}, "ground_state": {"method": "r²SCAN+rVV10", "program": "dft", "energy_above_hull_meV_per_atom": 0, "magnetic_order": "none"}, "notes_on_the_results": {"notes": ["The values leave out spin–orbit coupling, which takes the crystal's gap from 0.52 to 0.41 eV, and can move both band edges.", "The remaining notes are on the crystal's structure and ground state.", "At its size, the gap in r²SCAN+rVV10 is typically 20 to 40% too narrow, by our tests, and can be under half the real one."]}, "run_times": {"this_property": ["The learned potential PET-OMat, first guess at the structure, which DFT may not use (8 atoms): 9 s on 4 vCPUs (Intel Xeon).", "The learned potential PET-OMat, screening and relaxations of candidate slabs, 3 runs (at most 128 atoms): from 32 s (1 face) to 2.7 min (14 faces) on 16 vCPUs (AMD EPYC), summing to 3.8 min.", "r²SCAN+rVV10 relaxation in a fixed cell, 8 runs (cell with vacuum): from 36 s (16 atoms, 30 k-points, 3 steps) to 9.7 min (40 atoms, 18 k-points, 6 steps) on 16 vCPUs, summing to 33 min.", "r²SCAN+rVV10 single point, 8 runs (cell with vacuum): from 19 s (16 atoms, 48 k-points) to 70 s (40 atoms, 24 k-points) on 16 vCPUs (AMD EPYC), summing to 5.8 min.", "r²SCAN+rVV10 single point, 7 runs: from 13 s (8 atoms, 168 k-points) to 2.5 min (24 atoms, 10 k-points, cell with vacuum) on 4 vCPUs, summing to 6.8 min.", "r²SCAN+rVV10 single point with band energies, 4 runs (cell with vacuum): from 66 s (24 atoms, 48 k-points, bands at 33 k-points) to 2.0 min (40 atoms, 24 k-points, bands at 21 k-points) on 16 vCPUs (AMD EPYC), summing to 6.1 min.", "r²SCAN+rVV10 single point with band energies, 2 runs (8 atoms, bands at 1 k-point): 9 s (80 k-points) and 11 s (120 k-points) on 4 vCPUs (AMD EPYC).", "HSE06 single point with band energies (8 atoms, 80 k-points, bands at 4 k-points): 1.9 min on 16 vCPUs (Intel Xeon).", "HSE06 single point, 4 runs (cell with vacuum): from 2.1 min (16 atoms, 15 k-points) to 29 min (24 atoms, 10 k-points) on 16 vCPUs, summing to 62 min.", "Together these used 31 vCPU-hours.", "These runs were for 4 cuts of its faces together."]}}